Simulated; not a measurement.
{"formula": "Ca2Au4Ga3Al", "space_group": "P-4m2", "property": "Mössbauer parameters", "of": {"nucleus": "197Au"}, "method": {"name": "r²SCAN", "program": "dft", "known_error": "Those of linear gold(I) were 11 to 38% too small, and those of square-planar gold(III) up to 1.9 mm/s off, most of all where the measured one is near zero."}, "notes": ["Spin–orbit coupling is left out, which can move the gradients at and beside Au. In our tests it moved some heavy elements' by next to nothing, and Bi's in Bi₂Se₃ by over half.", "The line was fitted to shifts from −1.47 to +2.45 mm/s, so one outside that range may be further off."], "caution": "Some of these results are doubtful; see the notes after them.", "values": {"sites": {"Au1": {"isomer_shift_mm_per_s": null, "quadrupole_splitting_mm_per_s": 0.4, "Vzz_1e21_V_per_m2": 3.75, "asymmetry": 0, "Vzz_axis": "along c"}, "Au2": {"isomer_shift_mm_per_s": null, "quadrupole_splitting_mm_per_s": 0.35, "Vzz_1e21_V_per_m2": 3.34, "asymmetry": 0, "Vzz_axis": "along c"}, "Au3": {"isomer_shift_mm_per_s": null, "quadrupole_splitting_mm_per_s": 0.07, "Vzz_1e21_V_per_m2": 0.65, "asymmetry": 0.02, "Vzz_axis": "at right angles to c"}}}, "structure": {"cell": {"a": 4.349, "c": 10.681}, "sites": [["Ca", "2g", 0, 0.5, 0.2473], ["Au", "1a", 0, 0, 0], ["Au", "1b", 0.5, 0.5, 0], ["Au", "2g", 0, 0.5, 0.6325], ["Ga", "1c", 0.5, 0.5, 0.5], ["Ga", "2g", 0, 0.5, 0.8681], ["Al", "1d", 0, 0, 0.5]], "relaxed_in": "r²SCAN", "starting_structure": "a calculated one from the Alexandria database"}, "ground_state": {"method": "r²SCAN", "program": "dft", "energy_above_hull_meV_per_atom": 2, "magnetic_order": "none"}, "notes_on_the_results": {"notes": ["The parameters are for atoms at rest. Velocities are for the γ ray of 77.3 keV. The splitting has the sign of eQVzz, for the ground level's tabulated quadrupole moment Q of +547 mb (Stone, IAEA, INDC(NDS)-0833, 2021). A site's number counts its element's sites in the structure's order.", "At Au1 the isomer shift comes out as +3.43 mm/s.", "At Au2 the isomer shift comes out as +3.44 mm/s.", "At Au3 the isomer shift comes out as +5.13 mm/s.", "At Au3, a coarser mesh of k-points changes the quadrupole splitting by 0.01 mm/s.", "By Löwdin's projections in the DFT code, Au1's d orbitals hold 9.61 electrons, and dxy + dx²−y² − (dxz + dyz)/2 − dz² is +0.01, with z along the axis of Vzz; Au2's d orbitals hold 9.61 electrons, and dxy + dx²−y² − (dxz + dyz)/2 − dz² is +0.01, with z along the axis of Vzz; Au3's d orbitals hold 9.56 electrons, and dxy + dx²−y² − (dxz + dyz)/2 − dz² is +0.01, with z along the axis of Vzz. These counts move charge from anions to cations, so they compare only between sites with like neighbours, and to about 0.03 electron. A positive imbalance makes Vzz more positive, but uneven p orbitals, which aren't counted, often outweigh it.", "The isomer shift is against a source in Pt, from the density at the nucleus by a straight line that is fitted to the measured shifts of 12 sites. It misses those by nearly a fifth of their range, so the shift isn't given as a value."]}, "run_times": {"this_property": ["r²SCAN single point with electric field gradients (10 atoms, 1,960 k-points): 3.0 min on 4 vCPUs (Intel Xeon).", "r²SCAN single point with electric field gradients on a coarser k-mesh as a check (10 atoms, 968 k-points): 40 s on 4 vCPUs (Intel Xeon).", "r²SCAN single point (10 atoms, 432 k-points): 35 s on 4 vCPUs (AMD EPYC).", "Together these used 17 vCPU-minutes."]}}